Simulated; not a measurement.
{"material": "amorphous SiO₂/largely crystalline HfO₂ with an oxide layer of 75% Li and 25% Eu", "family": "dipole layers between amorphous silica and largely crystalline hafnia", "design": {"dopant": "Li", "codopant": "Eu", "share": 25}, "added_cations_1e14_per_cm2": {"Eu": 1.81, "Li": 5.44}, "method": "Learned potentials made this structure. NEP89 quenched the two films, and PET-MAD relaxed them, and then, with every mass set to 25 u, melted the middle of the stack at 5000 K, held it at 3200 K for 4.5 ps, cooled it to 1400 K in 9 ps and then to 100 K, and relaxed it. r²SCAN in VASP at 420 eV (PAW, Γ point, dipole correction) then relaxed it for up to 12 steps, towards 0.12 eV/Å. Atoms tagged 0 stayed where the potentials put them, and those tagged 2 moved as one body. A threshold shift is the vacuum step of a blank, which is the same stack with a layer of HfO₂, less this stack's. The learned potential is poor for open 4f shells, so it melted Y in place of Eu, and only the DFT relaxation tells the two apart. There Eu is trivalent, with its 4f electrons held in the core, so their levels are left out of the gap. Our DFT code has no PAW file of Eu, Gd or Yb with 4f in the core, so VASP calculated these cells. The undoped ones are our DFT code's.", "check_against_measurements": "This method missed its check: for six elements, differences between mean shifts were 0.32 V off, where 0.25 was allowed and predicting no change gives 0.44. That supports a large change's direction, and not its size. The other quantities are unchecked. No measured shift was compared for Eu. No measured shift was compared for Li.", "limits": "There is no silicon channel, gate metal or fixed charge, and the layer was put at the interface by hand. The potentials have no explicit long-range electrostatics. PET-MAD's energies favour large dipoles more than r²SCAN's do, so it probably exaggerates differences between layers. The slab's free faces can set its gap. The melt's height is fixed by an assumed volume for each oxide, which the added thickness mostly repeats.", "note": "This is one small glass. Its step scatters from glass to glass by 0.6 to 1.2 V, depending on the layer, so only the mean of many is a prediction. A state's shares are of its weight inside VASP's PAW spheres, and another division would give other shares.", "zero_of_the_shifts": "The blank only adds HfO₂ to HfO₂, which should shift nothing, yet its vacuum step lies 0.26 ± 0.05 V from that of the stack with no layer, for an unknown cause. So the zero of these shifts is unsure by about that much, and those from the blank were mostly more negative than the measured ones.", "threshold_shift_of_all_cells_V": {"mean": -0.708, "standard_error": 0.075, "cells": 128, "mean_from_the_stack_with_no_layer": -0.443}, "r2SCAN": {"vacuum_step_hafnia_less_silica_eV": -0.993, "slab_gap_eV": 4.098, "highest_filled_state_shares": {"O": 0.96, "Si": 0.01, "Hf": 0.02, "Li": 0.01, "Eu": 0.0}, "lowest_empty_state_shares": {"O": 0.14, "Si": 0.0, "Hf": 0.85, "Li": 0.0, "Eu": 0.0}, "threshold_shift_V": -0.556, "largest_force_left_eV_per_angstrom": 0.069, "dopants": {"Eu": {"effective_coordination_number": 4.34, "oxygen_bond_angstrom": 2.228, "share_of_its_oxygens_on_Si": 0.62, "share_of_its_oxygens_on_Hf": 0.5}, "Li": {"effective_coordination_number": 3.34, "oxygen_bond_angstrom": 1.966, "share_of_its_oxygens_on_Si": 0.58, "share_of_its_oxygens_on_Hf": 0.63}}, "Si_O_Si_bridges": 40, "oxygens_on_one_Si": 16, "O_O_bonds": 0}, "structure_from_the_learned_potentials": {"cell_angstrom": [10.5, 10.5, 28.0], "elements": "O O Si O O O O O O O Si O O O Si Si O O Si Si O O Si Si O O Si O Si Si O Si Si Si Si Si O Si Si O Si O Si O O O O O Si O O O O O O Si O O O O O O O Si O O Si O O O O O Hf O O Hf O O O O O Hf Hf Hf O Hf O O O O Hf O O O Hf O O Hf Hf O O O O O O O Hf O O O Hf Hf Hf O O O O O O O O Hf O O O Hf Hf Hf O Hf O Hf O O Hf O O O O Hf Hf Hf O O Li O Li Eu Li O O Li Eu Li O O O Li", "tags": "01011101001011010000100101111100011100000000010100001111011111011111100021121221221111222221221111221121121221112112212122112112122221121122122111111111111111", "positions_angstrom": [[8.918, 8.432, 8.464], [3.189, 0.125, 12.301], [9.775, 1.052, 7.23], [7.654, 9.856, 10.195], [10.048, 8.825, 10.805], [5.579, 0.649, 11.154], [4.837, 8.443, 8.062], [10.262, 5.052, 17.093], [6.283, 1.078, 8.678], [0.777, 1.049, 6.643], [4.921, 8.982, 13.963], [5.702, 6.305, 5.634], [0.671, 0.558, 11.213], [4.741, 6.376, 9.99], [7.134, 6.383, 6.506], [3.446, 3.626, 13.001], [3.78, 4.45, 5.379], [2.109, 9.531, 5.518], [1.842, 8.138, 6.36], [5.511, 2.351, 8.032], [4.889, 10.476, 14.61], [2.535, 3.349, 7.332], [4.111, 5.93, 6.03], [8.659, 3.426, 10.506], [6.579, 3.515, 7.81], [0.735, 9.29, 13.216], [0.35, 1.595, 10.031], [4.253, 4.447, 11.828], [10.342, 9.881, 11.984], [8.637, 8.548, 10.057], [4.159, 5.885, 7.653], [8.142, 3.76, 7.532], [2.794, 3.078, 8.902], [3.992, 4.855, 15.553], [3.547, 5.455, 10.72], [9.992, 6.022, 14.583], [8.94, 2.442, 6.931], [2.239, 0.499, 6.216], [9.228, 8.556, 6.874], [8.087, 7.658, 6.104], [5.133, 6.892, 8.497], [8.111, 5.044, 6.506], [3.501, 2.99, 6.068], [4.367, 2.756, 9.101], [4.866, 2.257, 6.558], [10.153, 2.86, 10.727], [2.849, 6.98, 5.711], [8.406, 4.612, 11.551], [3.508, 9.333, 8.392], [3.264, 0.193, 7.498], [6.653, 6.576, 8.048], [2.259, 8.384, 7.928], [8.14, 7.204, 10.883], [0.937, 6.581, 15.151], [2.579, 6.475, 11.479], [4.362, 10.071, 11.43], [0.204, 7.961, 6.416], [2.666, 4.493, 9.706], [7.677, 2.103, 10.714], [5.13, 8.913, 12.327], [3.115, 4.793, 14.208], [4.296, 2.488, 13.779], [8.663, 4.085, 9.042], [6.84, 0.764, 10.171], [3.708, 9.657, 9.959], [8.888, 6.858, 15.438], [8.395, 6.142, 12.117], [1.833, 1.952, 9.509], [9.909, 4.392, 14.554], [9.102, 10.183, 6.621], [2.8, 1.732, 5.286], [9.939, 0.973, 8.85], [10.275, 8.123, 22.288], [4.988, 0.381, 19.135], [1.484, 10.469, 18.936], [6.774, 2.875, 22.29], [1.495, 5.286, 19.003], [1.527, 4.169, 22.662], [3.274, 1.4, 20.901], [6.212, 8.332, 14.769], [10.273, 9.375, 20.704], [3.274, 2.874, 22.288], [4.536, 1.717, 15.632], [10.134, 9.581, 18.586], [1.212, 1.334, 15.005], [6.925, 6.474, 15.191], [8.525, 1.73, 22.714], [3.274, 6.651, 20.902], [6.776, 6.65, 20.902], [8.523, 9.418, 22.662], [8.525, 5.538, 21.19], [6.692, 6.576, 17.403], [10.275, 6.653, 20.898], [1.523, 1.728, 22.712], [1.492, 1.343, 17.061], [7.43, 4.6, 16.206], [6.206, 1.082, 16.65], [10.327, 3.842, 18.653], [3.275, 8.124, 22.289], [5.024, 1.728, 22.714], [2.747, 7.752, 17.939], [5.065, 3.737, 15.882], [10.274, 1.401, 20.902], [3.218, 0.192, 16.794], [9.058, 0.014, 12.705], [5.025, 6.978, 22.714], [1.208, 6.483, 17.33], [6.774, 9.374, 20.706], [10.274, 4.125, 20.708], [3.471, 8.339, 14.284], [4.661, 6.902, 17.506], [8.883, 3.292, 15.914], [6.776, 8.123, 22.289], [5.34, 3.024, 18.586], [10.26, 2.446, 17.122], [5.02, 4.169, 22.663], [8.521, 4.17, 22.664], [8.038, 2.931, 18.13], [6.775, 1.401, 20.902], [5.105, 8.774, 17.627], [8.527, 6.978, 22.714], [5.024, 0.288, 21.189], [10.279, 7.699, 18.026], [1.61, 2.732, 18.801], [3.274, 4.124, 20.704], [6.675, 1.394, 18.501], [6.824, 4.619, 18.284], [1.523, 0.288, 21.187], [9.839, 6.459, 12.962], [5.024, 5.538, 21.19], [5.024, 9.418, 22.662], [8.523, 0.289, 21.189], [6.774, 4.123, 20.706], [4.872, 5.481, 18.966], [3.509, 9.661, 18.449], [1.522, 9.419, 22.66], [8.447, 0.166, 18.986], [8.564, 5.278, 19.092], [3.274, 9.373, 20.705], [10.274, 2.874, 22.29], [3.356, 3.777, 18.525], [1.524, 5.539, 21.19], [1.523, 6.978, 22.714], [0.029, 10.224, 16.789], [7.821, 1.374, 13.01], [8.526, 1.785, 14.76], [2.565, 10.392, 13.985], [1.936, 7.361, 13.23], [8.809, 6.543, 17.569], [2.037, 3.098, 12.527], [3.09, 5.256, 16.923], [5.941, 9.713, 16.172], [9.965, 0.133, 14.753], [2.27, 1.505, 11.74], [4.839, 6.261, 15.553], [3.048, 2.655, 16.784], [7.273, 6.121, 13.272], [0.907, 3.026, 13.932]]}, "structure_after_r2SCAN": {"cell_angstrom": [10.5, 10.5, 28.0], "elements": "O O Si O O O O O O O Si O O O Si Si O O Si Si O O Si Si O O Si O Si Si O Si Si Si Si Si O Si Si O Si O Si O O O O O Si O O O O O O Si O O O O O O O Si O O Si O O O O O Hf O O Hf O O O O O Hf Hf Hf O Hf O O O O Hf O O O Hf O O Hf Hf O O O O O O O Hf O O O Hf Hf Hf O O O O O O O O Hf O O O Hf Hf Hf O Hf O Hf O O Hf O O O O Hf Hf Hf O O Li O Li Eu Li O O Li Eu Li O O O Li", "tags": "01011101001011010000100101111100011100000000010100001111011111011111100021121221221111222221221111221121121221112112212122112112122221121122122111111111111111", "positions_angstrom": [[8.918, 8.432, 8.464], [3.089, 0.194, 12.271], [9.775, 1.052, 7.23], [7.591, 9.866, 10.166], [9.953, 8.85, 10.843], [5.536, 0.69, 11.168], [4.837, 8.443, 8.062], [10.017, 5.352, 17.031], [6.283, 1.078, 8.678], [0.777, 1.049, 6.643], [4.753, 9.154, 13.984], [5.702, 6.305, 5.634], [0.622, 0.585, 11.199], [4.73, 6.391, 9.986], [7.134, 6.383, 6.506], [3.219, 3.785, 12.973], [3.78, 4.45, 5.379], [2.109, 9.531, 5.518], [1.842, 8.138, 6.36], [5.511, 2.351, 8.032], [4.719, 10.656, 14.604], [2.535, 3.349, 7.332], [4.111, 5.93, 6.03], [8.612, 3.46, 10.519], [6.579, 3.515, 7.81], [0.569, 9.434, 13.238], [0.32, 1.633, 10.03], [4.122, 4.55, 11.841], [10.207, 9.978, 11.964], [8.574, 8.563, 10.039], [4.159, 5.885, 7.653], [8.142, 3.76, 7.532], [2.794, 3.078, 8.902], [3.76, 5.052, 15.494], [3.476, 5.525, 10.674], [9.787, 6.199, 14.573], [8.94, 2.442, 6.931], [2.239, 0.499, 6.216], [9.228, 8.556, 6.874], [8.087, 7.658, 6.104], [5.133, 6.892, 8.497], [8.111, 5.044, 6.506], [3.501, 2.99, 6.068], [4.367, 2.756, 9.101], [4.866, 2.257, 6.558], [10.095, 2.875, 10.74], [2.849, 6.98, 5.711], [8.318, 4.647, 11.555], [3.508, 9.333, 8.392], [3.264, 0.193, 7.498], [6.653, 6.576, 8.048], [2.259, 8.384, 7.928], [8.029, 7.221, 10.818], [0.73, 6.776, 15.118], [2.482, 6.584, 11.338], [4.285, 10.139, 11.426], [0.204, 7.961, 6.416], [2.654, 4.514, 9.665], [7.611, 2.146, 10.714], [5.016, 8.993, 12.363], [2.881, 4.99, 14.139], [3.998, 2.613, 13.765], [8.663, 4.085, 9.042], [6.801, 0.783, 10.183], [3.695, 9.683, 9.95], [8.658, 7.067, 15.363], [8.252, 6.196, 12.082], [1.809, 1.986, 9.524], [9.684, 4.569, 14.559], [9.102, 10.183, 6.621], [2.8, 1.732, 5.286], [9.939, 0.973, 8.85], [10.014, 8.419, 22.187], [4.721, 0.661, 19.043], [1.237, 10.749, 18.872], [6.514, 3.172, 22.189], [1.242, 5.577, 18.929], [1.267, 4.465, 22.561], [3.014, 1.696, 20.799], [6.035, 8.509, 14.803], [10.012, 9.671, 20.603], [3.014, 3.17, 22.187], [4.288, 1.896, 15.61], [9.88, 9.85, 18.524], [0.991, 1.603, 14.969], [6.715, 6.627, 15.104], [8.264, 2.026, 22.613], [3.014, 6.947, 20.801], [6.515, 6.946, 20.801], [8.263, 9.715, 22.561], [8.264, 5.834, 21.088], [6.453, 6.814, 17.316], [10.015, 6.949, 20.797], [1.263, 2.024, 22.611], [1.242, 1.628, 17.029], [7.171, 4.824, 16.123], [5.982, 1.34, 16.614], [10.078, 4.138, 18.563], [3.014, 8.42, 22.188], [4.764, 2.024, 22.613], [2.526, 8.007, 17.836], [4.817, 3.911, 15.806], [10.014, 1.698, 20.8], [2.949, 0.43, 16.716], [8.901, 0.174, 12.576], [4.765, 7.274, 22.613], [0.974, 6.756, 17.269], [6.513, 9.67, 20.604], [10.013, 4.421, 20.607], [3.291, 8.519, 14.297], [4.441, 7.164, 17.387], [8.586, 3.473, 15.858], [6.516, 8.419, 22.188], [5.105, 3.312, 18.533], [10.012, 2.728, 17.048], [4.76, 4.465, 22.562], [8.261, 4.466, 22.563], [7.779, 3.205, 18.043], [6.514, 1.697, 20.801], [4.873, 9.026, 17.587], [8.266, 7.274, 22.613], [4.764, 0.584, 21.088], [10.059, 7.988, 17.938], [1.348, 3.035, 18.724], [3.014, 4.42, 20.603], [6.422, 1.674, 18.456], [6.577, 4.893, 18.222], [1.263, 0.585, 21.086], [9.668, 6.574, 12.932], [4.764, 5.835, 21.089], [4.763, 9.714, 22.561], [8.263, 0.585, 21.088], [6.514, 4.419, 20.605], [4.617, 5.773, 18.876], [3.261, 9.904, 18.363], [1.262, 9.715, 22.559], [8.196, 0.458, 18.905], [8.309, 5.56, 19.006], [3.014, 9.669, 20.604], [10.014, 3.17, 22.189], [3.116, 4.05, 18.462], [1.263, 5.835, 21.089], [1.263, 7.274, 22.613], [-0.2, 10.528, 16.773], [7.599, 1.524, 12.905], [8.265, 2.001, 14.66], [2.387, 10.467, 13.976], [1.801, 7.461, 13.145], [8.571, 6.818, 17.486], [1.813, 3.287, 12.455], [2.857, 5.489, 16.846], [5.791, 9.948, 16.166], [9.752, 0.339, 14.698], [2.158, 1.614, 11.825], [4.637, 6.433, 15.456], [2.844, 2.876, 16.784], [7.095, 6.219, 13.207], [0.658, 3.252, 13.883]]}, "run_times": ["melt and quench of 2 cells with the learned potential PET-MAD, 64 runs (158 atoms): 2,385 to 8,023 s each on 4 vCPUs (AMD EPYC, Intel Xeon).", "r²SCAN relaxation in VASP, 128 runs (158 atoms): 841 to 3,343 s each on 16 vCPUs (AMD EPYC, Intel Xeon).", "HSE06 single point in VASP, 4 runs (158 atoms): 1,158 to 1,667 s each on 16 vCPUs (AMD EPYC, Intel Xeon)."]}